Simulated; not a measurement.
{"formula": "Mg2NbIr2", "space_group": "Cmmm", "property": "plasma frequency and Fermi velocity", "method": {"name": "r²SCAN", "program": "The DFT code and BoltzTraP2 26.3.1", "known_error": "In our tests on 28 metals, its plasma frequencies missed the measured ones by 13% in the median and were mostly too high, most of all in the magnets Fe and FeSn, at 1.7 and 2.6 times the measured."}, "notes": ["BoltzTraP2 interpolated the bands from 1036 irreducible k-points. The sums over the Fermi surface are at 300 K, without spin–orbit coupling. The plasma frequency is Drude's, unscreened. All electrons are taken to have one mean free path λ, which isn't calculated. Correlations that make electrons heavier are left out."], "structure": {"cell": {"a": 3.013, "b": 19.56, "c": 2.989}, "sites": [["Mg", "4i", 0, 0.1748, 0], ["Nb", "2a", 0, 0, 0], ["Ir", "4j", 0, 0.4124, 0.5]], "relaxed_in": "r²SCAN", "starting_structure": "a calculated one from the Alexandria database"}, "values": {"plasma_frequency_eV": 5.11, "rms_fermi_velocity_1e5_m_per_s": 5.68, "resistivity_times_mean_free_path_1e-16_ohm_m2": 11.6, "lowest_plasma_frequency_eV": 4.81, "highest_plasma_frequency_eV": 5.46, "resistivity_times_mean_free_path_along_best_axis_1e-16_ohm_m2": 10.7, "resistivity_times_mean_free_path_along_worst_axis_1e-16_ohm_m2": 12.4}, "ground_state": {"method": "r²SCAN", "program": "dft", "energy_above_hull_meV_per_atom": 66, "magnetic_order": "none"}, "notes_on_the_results": {"notes": ["The plasma frequency is 5.46 eV along b, 5.05 along c and 4.81 along a, with a root mean square of 5.11. On their own k-mesh, these sums have 0.55 states per eV and atom at the Fermi level.", "The resistivity times λ is 10.7 × 10⁻¹⁶ Ω m² along c, 11.8 along a and 12.4 along b, with a harmonic mean of 11.6."]}, "run_times": {"this_property": ["r²SCAN single point with band energies, 4 runs (5 atoms, 484 k-points): from 11 s (bands at 154 k-points) to 22 s (bands at 410 k-points) on 4 vCPUs (AMD EPYC), summing to 64 s.", "r²SCAN single point with band energies (5 atoms, 484 k-points, bands at 1,036 k-points): 9 s on 16 vCPUs (AMD EPYC).", "BoltzTraP2, band interpolation and Boltzmann transport, 3 runs (5 atoms, 6 bands): from 10 s (154 irreducible k-points) to 15 s (1,036 irreducible k-points) on 4 vCPUs (AMD EPYC), summing to 38 s.", "Together these used 9.2 vCPU-minutes."]}}